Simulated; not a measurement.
{"formula": "Mg4AgIn7", "space_group": "C2/m", "property": "plasma frequency and Fermi velocity", "method": {"name": "r²SCAN", "program": "The DFT code and BoltzTraP2 26.3.1", "known_error": "In our tests on 28 metals, its plasma frequencies missed the measured ones by 13% in the median and were mostly too high, most of all in the magnets Fe and FeSn, at 1.7 and 2.6 times the measured."}, "notes": ["BoltzTraP2 interpolated the bands from 13696 irreducible k-points. The sums over the Fermi surface are at 300 K, without spin–orbit coupling. The plasma frequency is Drude's, unscreened. All electrons are taken to have one mean free path λ, which isn't calculated. Correlations that make electrons heavier are left out."], "values": {"plasma_frequency_eV": 7.05, "rms_fermi_velocity_1e5_m_per_s": 11.0, "resistivity_times_mean_free_path_1e-16_ohm_m2": 11.5, "lowest_plasma_frequency_eV": 6.63, "highest_plasma_frequency_eV": 7.47, "resistivity_times_mean_free_path_along_best_axis_1e-16_ohm_m2": 10.3, "resistivity_times_mean_free_path_along_worst_axis_1e-16_ohm_m2": 13.2}, "structure": {"cell": {"a": 10.007, "b": 4.457, "c": 12.908, "beta": 107.29}, "sites": [["Mg", "4i", 0.3381, 0, 0.5861], ["Mg", "4i", 0.345, 0, 0.8422], ["Ag", "2a", 0, 0, 0], ["In", "2c", 0, 0, 0.5], ["In", "4i", 0.0042, 0, 0.7578], ["In", "4i", 0.3282, 0, 0.0788], ["In", "4i", 0.3262, 0, 0.3315]], "relaxed_in": "r²SCAN", "starting_structure": "a calculated one from the Alexandria database"}, "ground_state": {"method": "r²SCAN", "program": "dft", "energy_above_hull_meV_per_atom": 43, "magnetic_order": "none"}, "notes_on_the_results": {"notes": ["The plasma frequency is 7.47 eV along b, 7.02 at 4° from [101] and 6.63 at 19° from [10−1], with a root mean square of 7.05. On their own k-mesh, these sums have 0.36 states per eV and atom at the Fermi level.", "The resistivity times λ is 10.3 × 10⁻¹⁶ Ω m² along b, 11.3 at 3° from [101] and 13.2 at 18° from [10−1], with a harmonic mean of 11.5."]}, "run_times": {"this_property": ["r²SCAN single point with band energies, 22 runs (12 atoms, 189 k-points): from 12 s (bands at 82 k-points) to 84 s (bands at 1,521 k-points) on 16 vCPUs (AMD EPYC), summing to 17 min.", "BoltzTraP2, band interpolation and Boltzmann transport, 4 runs (12 atoms, 10 bands): from 9 s (82 irreducible k-points) to 51 s (1,690 irreducible k-points) on 4 vCPUs (AMD EPYC), summing to 98 s.", "BoltzTraP2, band interpolation and Boltzmann transport, 2 runs (12 atoms, 10 bands): 59 s (4,591 irreducible k-points) and 12 min (13,696 irreducible k-points) on 32 vCPUs (AMD EPYC).", "Together these used 12 vCPU-hours."]}}